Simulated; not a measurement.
{"defect": "a vacancy of W", "place": "in the electrode's outer plane at interface 1", "stack": "orthorhombic Hf₀.₅Zr₀.₅O₂ between W(001) electrodes", "series": ["The electrode's outermost W site at interface 1, in a stack of orthorhombic Hf₀.₅Zr₀.₅O₂ between W(001) electrodes, by what takes it", "A vacancy of W, in a stack of orthorhombic Hf₀.₅Zr₀.₅O₂ between W(001) electrodes, by its depth"], "model": "The clean cell has 258 atoms and an area of 133 Å², with sides of 11.4 and 11.7 Å. It repeats the electrode and the oxide with no vacuum, so it's a shorted capacitor with two interfaces, whose outer planes of metal are 18.3 Å apart. The electrode is 6 atomic planes of bcc W(001). It's strained by +3.0% and −1.2% in the plane, to fit the oxide, which has r²SCAN's lattice. The oxide has its exact formula, with no further oxygen for the electrode. Its interior is polarised across the layers, from interface 2 towards interface 1, and its planes of Hf and Zr alternate. From interface 1 to 2, its planes of 10 cations have 10, 20, 20, 20, 20, 18 and 12 O atoms before, between and after them. At interface 2 the electrode has drawn O outwards, so that the oxide's outer layers there are rebuilt and have O vacancies of their own. The learned potential PET-MAD annealed its faces from 2200 K, with springs that kept the electrode whole and the layers from mixing. r²SCAN took the lowest of 3 such stacks, tried 14 local disturbances on it (none of the last round lowered it by over 0.06 eV), and relaxed its atoms and period. It is one model, and a real interface has many structures.", "method": "Plane-wave PAW DFT, with waves that fade out about a cutoff of 510 eV and end at 561, a shifted 2×2×1 k-mesh and 0.2 eV of Gaussian smearing, extrapolated to none. The meta-GGA r²SCAN relaxed all the atoms. The screened hybrid HSE06, the meta-GGA LAK and the GGA PBEsol are single points on its structures. Each functional's last run had a search for lower electronic states, and a free spin unless a note says otherwise. A hybrid gives the oxide the widest gap of these, and is the least suited to the metal. The learned potential PET-MAD relaxed 14 starts at this site. r²SCAN relaxed 2 of the resulting forms. Before r²SCAN's lowest form was chosen, another learned potential relaxed 64 distortions of the best so far, which gave no new form to try. The lattice is the clean stack's. Every formation energy includes r²SCAN's step to a 4×4×1 mesh, which is +0.02 eV. The oxide's band edges are its bulk's in the same functional, lined up by the potential at its inner atoms. The cell is neutral, so any charge on the defect comes from the electrodes, whose Fermi level sets it. Every value is for this cell's 7.5 × 10¹³ defects per cm², with no correction to a lone defect. Inside the oxide that density favours smaller charges, lowers a positive defect's levels and raises a negative one's. No value has vibrations or temperature.", "known_errors": "Against 10 measured barriers for electrons, in stacks with stoichiometric interfaces, HSE06 was 1.34 eV off on average (42% of their size), mostly too low. That failed our check, as it did no better between like cases than predicting no change. Against 8 measured barriers for electrons, in stacks with oxidised interfaces, HSE06 was 0.80 eV off on average (25% of their size), mostly too low. That failed our check, as it did no better between like cases than predicting no change. A defect's shift of the barrier had the measured sign in 9 of 9 cases in HSE06, as a median over sites, though 7 of those medians were under 0.1 eV. No formation energy or size of a shift was checked. Where this model's barriers differ from a real gate's, a defect inside the oxide can take another charge there, and its energy differs by about its charge times that. In r²SCAN, doubling the cell's area (at one k-point) lowered the formation energies of charged defects inside the oxide by 0.07 to 0.21 eV in HfO₂ (four cases, averaging 3.5% of their mean size) and by 0.4 to 0.5 eV in SiO₂ (three, 23%). It moved two in amorphous Al₂O₃ by −0.1 and +0.7 eV, the second of which had rebuilt the small cell's glass, and two at an interface by up to 0.06 eV. A harder search, from other random starts, agreed within 0.02 eV in 22 of 23 sampled cases, and lowered one O vacancy in a glass by 1.4 eV (23%). Both used only PET-MAD. Further starts from another learned potential lowered 5 of 50 cases by over 0.1 eV, by a median of 0.4 eV (19%) and up to 4.8, and the method says whether this case had those. No search annealed, so a lower form can still be missed, above all in a glass.", "notes": ["In r²SCAN Hf95 has left its own site and taken the W's, so the values include that move, and the vacancy is no longer at the place given.", "In PBEsol the oxide's inner atoms hold a little charge at the Fermi level, in the tails of the electrode's states or in states of their own.", "In LAK the spins of far atoms differ from the clean stack's, which adds noise to that energy."], "conventions": "A formation energy exchanges atoms with bcc W. A solid element has its r²SCAN structure and no spin, and a hybrid's energy for a metal is a doubtful zero. Edges and peaks count from the Fermi level, and the near atoms' places from the defect, with z rising through the oxide from interface 1 to 2. The barrier runs from the Fermi level to the oxide's conduction edge. The bands' shift fades towards a far electrode because the two are shorted. The barrier's shift follows that of the bands back to the nearer interface, and a positive one raises the electrode's effective work function.", "the_site_in_the_clean_stack_in_r²SCAN": [{"atom": "W71", "bonds_angstrom": ["W 2.55", "W 2.73", "W 2.73", "Hf 2.80", "W 2.81", "W 3.02", "Hf 3.18", "W 3.18", "W 3.23", "W 3.27"], "bader_charge": -0.65}], "formation_energy_eV": {"HSE06": 0.76, "LAK": 0.66, "r²SCAN": 0.78, "PBEsol": 0.75}, "electron_barrier_of_the_clean_interface_eV": {"HSE06": 1.09, "LAK": 0.78, "r²SCAN": 0.76, "PBEsol": 0.59}, "shift_of_that_barrier_eV": {"HSE06": 0.29, "LAK": 0.27, "r²SCAN": 0.27, "PBEsol": 0.25}, "agreement_of_the_functionals": {"formation_energy": "the same sign in all, with a spread of 0.12 eV, or 16% of its mean size", "shift_of_the_barrier": "the same sign in all, with a spread of 0.04 eV, or 15% of its mean size"}, "relaxed_structure": {"r²SCAN": {"bonds_angstrom": {"W56": {"W68": 2.6, "W41": 2.76, "W45": 2.77, "W72": 2.78, "W46": 2.79, "W42": 2.82, "Hf95": 2.93, "W67": 2.99, "W55": 3.13, "W57": 3.15, "W30": 3.16, "W53": 3.22, "W60": 3.32}, "W55": {"W77": 2.64, "W70": 2.69, "W51": 2.76, "W45": 2.78, "W41": 2.78, "W44": 2.82, "Hf95": 2.89, "W67": 2.9, "W64": 3.13, "W56": 3.13, "W29": 3.19, "W62": 3.27, "W59": 3.34}, "W72": {"O83": 2.13, "W60": 2.6, "W61": 2.76, "W56": 2.78, "W57": 2.95, "Hf95": 3.0, "W46": 3.16, "W73": 3.21, "Hf94": 3.6}, "Hf95": {"W59": 2.87, "W55": 2.89, "W60": 2.89, "W56": 2.93, "W72": 3.0, "W70": 3.04, "W75": 3.22, "W45": 3.35, "W67": 3.63, "Hf92": 3.72}, "W60": {"W72": 2.6, "W75": 2.64, "W50": 2.73, "W45": 2.74, "W49": 2.75, "W46": 2.77, "W76": 2.84, "Hf95": 2.89, "W59": 3.1, "W34": 3.13, "W61": 3.16, "W63": 3.23, "W56": 3.32}, "W59": {"W70": 2.64, "W66": 2.67, "W49": 2.75, "W75": 2.75, "W45": 2.78, "W40": 2.79, "W44": 2.81, "Hf95": 2.87, "W60": 3.1, "W65": 3.14, "W33": 3.14, "W54": 3.2, "W55": 3.34}}, "distances_across_the_vacancy_angstrom": {"W72–W60": {"now": 2.6, "clean": 2.55}, "W59–W70": {"now": 2.64, "clean": 2.59}, "W55–W70": {"now": 2.69, "clean": 2.67}, "W55–W67": {"now": 2.9, "clean": 2.75}, "W60–W45": {"now": 2.74, "clean": 2.75}, "W55–W45": {"now": 2.78, "clean": 2.77}}, "new_bonds_between_host_atoms_angstrom": {"W45–Hf95": 3.35, "W55–Hf95": 2.89, "W56–Hf95": 2.93, "W59–Hf95": 2.87, "W60–Hf95": 2.89, "W67–Hf95": 3.63, "W72–Hf95": 3.0, "W75–Hf95": 3.22, "Hf94–O105": 2.18}, "broken_bonds_angstrom": {"O87–Hf95": 3.91, "Hf91–O109": 2.86, "Hf95–O104": 4.27, "Hf95–O107": 4.28, "Hf95–O114": 3.74}, "largest_move_of_a_host_atom_angstrom": {"within 5 Å": 2.46, "beyond": 0.42}, "near_atoms_angstrom": {"Hf95": [0.15, -0.4, 0.21], "W56": [-0.18, 1.9, -1.56], "W72": [-2.38, 1.2, -0.02], "W60": [-2.06, -0.84, -1.61], "W55": [2.39, 0.11, -1.54], "W59": [0.47, -2.63, -1.58], "W45": [0.15, -0.35, -3.14], "W70": [2.62, -2.15, -0.11], "W67": [2.26, 2.54, 0.04], "W75": [-1.8, -2.96, -0.05], "O83": [-3.38, 0.01, 1.43], "Hf94": [-0.29, 2.84, 2.41], "O84": [1.73, 2.84, 1.96], "Hf92": [-2.41, -1.54, 2.66], "O114": [-0.73, -0.88, 3.81], "W68": [-0.59, 4.16, -0.33], "W46": [-2.41, 1.43, -3.17], "W41": [2.0, 2.33, -3.19], "W76": [-4.35, -1.23, 0.02], "W77": [4.61, 0.46, -0.15], "W44": [2.7, -2.14, -3.22], "W49": [-1.7, -3.05, -3.2], "W57": [-2.81, 3.65, -1.62], "W66": [1.06, -4.82, -0.17], "W61": [-4.63, 0.99, -1.6], "W30": [-0.21, 1.88, -4.73], "W53": [1.63, 4.56, -1.65], "W34": [-2.04, -0.8, -4.74], "W29": [2.35, 0.1, -4.73], "W42": [-0.59, 4.12, -3.27], "W62": [4.26, 2.79, -1.58], "W33": [0.51, -2.59, -4.72], "W64": [4.88, -1.77, -1.62], "W50": [-4.26, -1.25, -3.17], "W63": [-3.9, -3.49, -1.56], "W51": [4.55, 0.53, -3.2], "W65": [3.07, -4.38, -1.63], "W54": [-1.32, -5.28, -1.6], "W73": [-4.91, 3.18, -0.11], "W40": [0.86, -4.83, -3.25]}}}, "other_minima_without_the_electronic_search": {"r²SCAN": [{"eV_higher": 0.37}]}, "electrons": {"HSE06": {"oxide_edges_nearest_the_defect_in_the_clean_stack_eV": {"valence": -4.48, "conduction": 1.09}, "bader_charges": {"W56": -0.18, "W55": -0.21, "W72": -0.25, "Hf95": 1.18, "W60": -0.11, "W59": -0.16}, "their_changes_from_the_clean_stack": {"W56": -0.18, "W55": -0.19, "W72": -0.29, "Hf95": -0.9, "W60": -0.11, "W59": -0.17}, "spin_on_the_near_atoms_muB": 0.0, "shift_of_the_oxide's_bands_eV_by_distance_from_that_interface": {"4 Å": 0.16, "7 Å": 0.19, "9 Å": 0.16, "12 Å": 0.12, "14 Å": 0.08}}, "LAK": {"oxide_edges_nearest_the_defect_in_the_clean_stack_eV": {"valence": -3.8, "conduction": 0.78}, "bader_charges": {"W56": -0.2, "W55": -0.21, "W72": -0.29, "Hf95": 1.26, "W60": -0.12, "W59": -0.17}, "their_changes_from_the_clean_stack": {"W56": -0.2, "W55": -0.2, "W72": -0.3, "Hf95": -0.83, "W60": -0.11, "W59": -0.19}, "spin_on_the_near_atoms_muB": 0.31, "shift_of_the_oxide's_bands_eV_by_distance_from_that_interface": {"4 Å": 0.16, "7 Å": 0.18, "9 Å": 0.15, "12 Å": 0.11, "14 Å": 0.07}}, "r²SCAN": {"oxide_edges_nearest_the_defect_in_the_clean_stack_eV": {"valence": -3.69, "conduction": 0.76}, "bader_charges": {"W56": -0.17, "W55": -0.19, "W72": -0.23, "Hf95": 1.13, "W60": -0.11, "W59": -0.15}, "their_changes_from_the_clean_stack": {"W56": -0.17, "W55": -0.18, "W72": -0.27, "Hf95": -0.89, "W60": -0.1, "W59": -0.16}, "spin_on_the_near_atoms_muB": 0.0, "shift_of_the_oxide's_bands_eV_by_distance_from_that_interface": {"4 Å": 0.16, "7 Å": 0.18, "9 Å": 0.15, "12 Å": 0.11, "14 Å": 0.07}}, "PBEsol": {"oxide_edges_nearest_the_defect_in_the_clean_stack_eV": {"valence": -3.28, "conduction": 0.59}, "bader_charges": {"W56": -0.15, "W55": -0.18, "W72": -0.17, "Hf95": 1.0, "W60": -0.11, "W59": -0.15}, "their_changes_from_the_clean_stack": {"W56": -0.15, "W55": -0.16, "W72": -0.24, "Hf95": -0.92, "W60": -0.09, "W59": -0.14}, "spin_on_the_near_atoms_muB": 0.0, "shift_of_the_oxide's_bands_eV_by_distance_from_that_interface": {"4 Å": 0.15, "7 Å": 0.16, "9 Å": 0.13, "12 Å": 0.1, "14 Å": 0.06}}}, "run_times": ["search of the defect's forms with the learned potential PET-MAD (257 atoms): 322 s on 16 vCPUs (AMD EPYC).", "relaxation with r²SCAN, 4 runs (257 to 258 atoms): 137 to 811 s each on 16 vCPUs (AMD EPYC, Intel Xeon, Intel Xeon 6975P-C).", "single point with r²SCAN, 4 runs (257 to 258 atoms): 420 to 1,890 s each on 32 vCPUs (AMD EPYC, AMD EPYC 9755).", "relaxations with a learned potential, and not DFT (257 atoms): 7 s on one shared H100.", "single point with HSE06, 2 runs (257 to 258 atoms): 244 to 321 s each on one H100.", "run in the DFT code that needed a larger machine (257 atoms): 2,654 s on 60 vCPUs (Intel Xeon).", "single point with LAK, 2 runs (257 to 258 atoms): 1,555 to 16,707 s each on 32 vCPUs (AMD EPYC, AMD EPYC 9755).", "single point with PBEsol, 2 runs (257 to 258 atoms): 696 to 1,565 s each on 32 vCPUs (AMD EPYC, Intel Xeon)."]}